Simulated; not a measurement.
{"series": "infrared bands: dissociative adsorption, as the reaction changes (crystal: Ge; face: (001)-2×1; cover of the other sites: none; at the two atoms of one dimer (bare Ge and bare Ge))", "what_changes": "the reaction", "about": "These values are gathered from the members' own records, and the series may have further members that aren't given here. A pair of members is compared in the methods that have both. The methods disagree on it if two put it in opposite orders, each by more than any stated margin, and it's otherwise too close to tell if one is within that margin. Signs are counted likewise. A percentage is null where the mean size is within the margin. Agreement between methods doesn't show that they're right.", "quantities": [{"quantity": "the harmonic wavenumber of the mean M–H stretch of MH₂, after the step, in cm⁻¹", "methods_and_checks": ["Plane-wave PAW DFT on slabs in VASP 6.6.1, with each method's force constants at its own minimum, for the atoms around the named group alone. In the quantity's name, M stands for an added group's central atom, A for one of the face's own atoms other than C, N, O or a chalcogen, and Hal for a halogen. A mean is over r²SCAN+rVV10's modes of that motion, by our code's assignment, whatever their phase or intensity, so neither it nor a highest mode need be where a member's band peaks. The other methods' modes are matched to those. Anharmonicity, which these values lack, lowers a stretch of H by about 4%, or more if it's hydrogen-bonded. Against 31 measured bands of groups on semiconductors, r²SCAN+rVV10's wavenumbers (with anharmonicity for stretches of H, and otherwise harmonic) are a median 0.6% off, or 12 cm⁻¹, with 12 too high. 30 are within 6%, and the worst is 7% off. Of 23 differences of 20 cm⁻¹ or more between like bands, 23 have the right sign, and their median error is 30%. That passed our marks, which were a median of 2.5%, nine in ten within 6%, four signs in five, and differences to 50%."], "members": [{"member": "AsH₃(g) → AsH₂* + H*", "note": "Here it's the mean As–H stretch of AsH₂ on Ge.", "r²SCAN+rVV10": 2140.0, "rev-vdW-DF2": 2040.0, "PBEsol": 2064.0}, {"member": "BH₃(g) → BH₂* + H*", "note": "Here it's the mean B–H stretch of BH₂ on two Ge. Its own record lists a doubt.", "r²SCAN+rVV10": 2533.0, "rev-vdW-DF2": 2470.0, "PBEsol": 2478.0}, {"member": "PH₃(g) → PH₂* + H*", "note": "Here it's the mean P–H stretch of PH₂ on Ge.", "r²SCAN+rVV10": 2354.0, "rev-vdW-DF2": 2257.0, "PBEsol": 2280.0}, {"member": "SiH₃CH₃(g) → SiH₂CH₃* + H*", "note": "Here it's the mean Si–H stretch of SiH₂ on C and Ge.", "r²SCAN+rVV10": 2189.0, "rev-vdW-DF2": 2115.0, "PBEsol": 2126.0}], "agreement": {"margin": 10.0, "all methods": {"on_each_member's_sign": {"agree": 4, "disagree": 0}, "on_each_pair's_order": {"agree": 6, "disagree": 0}}, "rev-vdW-DF2 against r²SCAN+rVV10": {"on_each_member's_sign": {"agree": 4, "disagree": 0}, "on_each_pair's_order": {"agree": 6, "disagree": 0}, "mean_difference": -83.5, "mean_absolute_difference_as_percent_of_the_mean_size": 3.6, "mean_absolute_difference_in_changes_between_members_as_percent_of_their_mean_size": 10.0}, "PBEsol against r²SCAN+rVV10": {"on_each_member's_sign": {"agree": 4, "disagree": 0}, "on_each_pair's_order": {"agree": 6, "disagree": 0}, "mean_difference": -67.0, "mean_absolute_difference_as_percent_of_the_mean_size": 2.9, "mean_absolute_difference_in_changes_between_members_as_percent_of_their_mean_size": 5.5}}}, {"quantity": "the harmonic wavenumber of the mean A–H stretch of AH, after the step, in cm⁻¹", "methods_and_checks": ["Plane-wave PAW DFT on slabs in VASP 6.6.1, with each method's force constants at its own minimum, for the atoms around the named group alone. In the quantity's name, M stands for an added group's central atom, A for one of the face's own atoms other than C, N, O or a chalcogen, and Hal for a halogen. A mean is over r²SCAN+rVV10's modes of that motion, by our code's assignment, whatever their phase or intensity, so neither it nor a highest mode need be where a member's band peaks. The other methods' modes are matched to those. Anharmonicity, which these values lack, lowers a stretch of H by about 4%, or more if it's hydrogen-bonded. Against 31 measured bands of groups on semiconductors, r²SCAN+rVV10's wavenumbers (with anharmonicity for stretches of H, and otherwise harmonic) are a median 0.6% off, or 12 cm⁻¹, with 12 too high. 30 are within 6%, and the worst is 7% off. Of 23 differences of 20 cm⁻¹ or more between like bands, 23 have the right sign, and their median error is 30%. That passed our marks, which were a median of 2.5%, nine in ten within 6%, four signs in five, and differences to 50%."], "members": [{"member": "AsH₃(g) → AsH₂* + H*", "note": "Here it's the mean Ge–H stretch of GeH on three Ge.", "r²SCAN+rVV10": 2053.0, "rev-vdW-DF2": 1954.0, "PBEsol": 1989.0}, {"member": "BH₃(g) → BH₂* + H*", "note": "Here it's the mean Ge–H stretch of GeH on B and two Ge. Its own record lists a doubt.", "r²SCAN+rVV10": 1993.0, "rev-vdW-DF2": 1886.0, "PBEsol": 1924.0}, {"member": "GeH₄(g) → GeH₃* + H*", "note": "Here it's the mean Ge–H stretch of GeH on three Ge.", "r²SCAN+rVV10": 2044.0, "rev-vdW-DF2": 1938.0, "PBEsol": 1977.0}, {"member": "PH₃(g) → PH₂* + H*", "note": "Here it's the mean Ge–H stretch of GeH on three Ge.", "r²SCAN+rVV10": 2054.0, "rev-vdW-DF2": 1955.0, "PBEsol": 1991.0}, {"member": "SiH₂Cl₂(g) → SiHCl₂* + H*", "note": "Here it's the mean Ge–H stretch of GeH on three Ge.", "r²SCAN+rVV10": 2049.0, "rev-vdW-DF2": 1949.0, "PBEsol": 1985.0}, {"member": "SiH₃CH₃(g) → SiH₂CH₃* + H*", "note": "Here it's the mean Ge–H stretch of GeH on three Ge.", "r²SCAN+rVV10": 2040.0, "rev-vdW-DF2": 1937.0, "PBEsol": 1974.0}], "agreement": {"margin": 10.0, "all methods": {"on_each_member's_sign": {"agree": 6, "disagree": 0}, "on_each_pair's_order": {"agree": 7, "disagree": 0, "too_close_to_tell": 8}}, "rev-vdW-DF2 against r²SCAN+rVV10": {"on_each_member's_sign": {"agree": 6, "disagree": 0}, "on_each_pair's_order": {"agree": 7, "disagree": 0, "too_close_to_tell": 8}, "mean_difference": -102.0, "mean_absolute_difference_as_percent_of_the_mean_size": 5.0, "mean_absolute_difference_in_changes_between_members_as_percent_of_their_mean_size": 18.3}, "PBEsol against r²SCAN+rVV10": {"on_each_member's_sign": {"agree": 6, "disagree": 0}, "on_each_pair's_order": {"agree": 7, "disagree": 0, "too_close_to_tell": 8}, "mean_difference": -65.5, "mean_absolute_difference_as_percent_of_the_mean_size": 3.2, "mean_absolute_difference_in_changes_between_members_as_percent_of_their_mean_size": 11.7}}}, {"quantity": "the harmonic wavenumber of the mean scissor of MH₂, after the step, in cm⁻¹", "methods_and_checks": ["Plane-wave PAW DFT on slabs in VASP 6.6.1, with each method's force constants at its own minimum, for the atoms around the named group alone. In the quantity's name, M stands for an added group's central atom, A for one of the face's own atoms other than C, N, O or a chalcogen, and Hal for a halogen. A mean is over r²SCAN+rVV10's modes of that motion, by our code's assignment, whatever their phase or intensity, so neither it nor a highest mode need be where a member's band peaks. The other methods' modes are matched to those. Anharmonicity, which these values lack, lowers a stretch of H by about 4%, or more if it's hydrogen-bonded. Against 31 measured bands of groups on semiconductors, r²SCAN+rVV10's wavenumbers (with anharmonicity for stretches of H, and otherwise harmonic) are a median 0.6% off, or 12 cm⁻¹, with 12 too high. 30 are within 6%, and the worst is 7% off. Of 23 differences of 20 cm⁻¹ or more between like bands, 23 have the right sign, and their median error is 30%. That passed our marks, which were a median of 2.5%, nine in ten within 6%, four signs in five, and differences to 50%."], "members": [{"member": "AsH₃(g) → AsH₂* + H*", "note": "Here it's the mean scissor of AsH₂ on Ge.", "r²SCAN+rVV10": 974.0, "rev-vdW-DF2": 941.0, "PBEsol": 930.0}, {"member": "BH₃(g) → BH₂* + H*", "note": "Here it's the mean scissor of BH₂ on two Ge. Its own record lists a doubt.", "r²SCAN+rVV10": 1070.0, "rev-vdW-DF2": 1037.0, "PBEsol": 1007.0}, {"member": "PH₃(g) → PH₂* + H*", "note": "Here it's the mean scissor of PH₂ on Ge.", "r²SCAN+rVV10": 1082.0, "rev-vdW-DF2": 1048.0, "PBEsol": 1028.0}, {"member": "SiH₃CH₃(g) → SiH₂CH₃* + H*", "note": "Here it's the mean scissor of SiH₂ on C and Ge.", "r²SCAN+rVV10": 936.0, "rev-vdW-DF2": 901.0, "PBEsol": 886.0}], "agreement": {"margin": 10.0, "all methods": {"on_each_member's_sign": {"agree": 4, "disagree": 0}, "on_each_pair's_order": {"agree": 6, "disagree": 0}}, "rev-vdW-DF2 against r²SCAN+rVV10": {"on_each_member's_sign": {"agree": 4, "disagree": 0}, "on_each_pair's_order": {"agree": 6, "disagree": 0}, "mean_difference": -33.8, "mean_absolute_difference_as_percent_of_the_mean_size": 3.3, "mean_absolute_difference_in_changes_between_members_as_percent_of_their_mean_size": 1.3}, "PBEsol against r²SCAN+rVV10": {"on_each_member's_sign": {"agree": 4, "disagree": 0}, "on_each_pair's_order": {"agree": 6, "disagree": 0}, "mean_difference": -52.8, "mean_absolute_difference_as_percent_of_the_mean_size": 5.2, "mean_absolute_difference_in_changes_between_members_as_percent_of_their_mean_size": 11.4}}}]}